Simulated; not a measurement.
{"step": "ScI3* + AlCl2* → AlCl2I* + ScI2*", "face": "Al₃Sc(111)", "about": "Part of a network of reactions for the thermal atomic layer deposition of Al3Sc on itself. The slab was cut from the crystal at rev-vdW-DF2's lattice (a = 4.094 Å), and is 7.3 Å thick, with its lowest 50% of atoms held and Al and Sc outermost. In rev-vdW-DF2 it had the lowest surface energy of 9 endings of 5 low-index faces that aren't polar, each in its smallest cell, at chemical potentials midway between those of the film's equilibria with its two neighbouring solids. In rev-vdW-DF2's tests of this slab with Cl, CO and an adatom, a finer k-mesh than the energies' moved an energy of adsorption by up to 0.03 eV (2.3%), a wider cell (where the site was the same) by 0.04 eV (2.8%), and more held layers by 0.11 eV (7.6%), where the percentages are of those energies' mean size.", "method": "Plane-wave PAW DFT in our DFT code. rev-vdW-DF2 made the structures and vibrations, from starts that learned potentials proposed, and r²SCAN+rVV10, optB88-vdW and RPBE are single points on those structures. optB88-vdW is close kin to rev-vdW-DF2, so their agreement shows little, and RPBE has no dispersion, so it binds large fragments too weakly. A star marks what is adsorbed. Each fragment is alone in its cell on a clean face, where a film that grows is crowded and rough. Energies are electronic, with no zero-point energy unless they say so. The slab is Al48Sc16, with its lowest 32 atoms held, in a cell of 1.16 nm² by 25 Å, with a dipole correction. Its k-mesh is 2×2 shifted for structures and 3×3 shifted for energies, which are extrapolated from a Gaussian smearing of 0.2 eV. Each energy had a search for lower electronic states. rev-vdW-DF2's also tested for a magnet, and the other methods have spin only where it found one. Wavenumbers are with the slab held still, so by the reduced mass the stretch of a bond to one of its atoms is too low, by up to about half where that atom is much the lighter. Reactants and products are each at their lowest found, and apart, from runs that aren't among those timed here. For a metal complex that any cycle doses, a whole silane, H2, O2, O3 and N2O, that is only among the forms in which it lands from the gas. Atoms count as bonded within 1.22 times the sum of their covalent radii plus 0.1 Å, and hollows of different stacking aren't told apart.", "search": "The learned potential PET-MAD began 18 scans and 40 guesses with the bonds half made, and refined the lowest, which it also tried at 24 other places. Another learned potential climbed from 32 copies of the lowest tops. DFT tried 2 of the lowest paths, and a lower one may exist. Moves between sites and conformers are taken to be faster than the step. One calculator jumped between all these structures, which is the likely cause of any warning on its trajectory's energy.", "known_errors": ["Against 15 barriers of small molecules on Ru, Rh, Ir and NiAl, derived from measurements (three are those of functionals that match molecular beams, one of them RPBE), the mean absolute error was 0.41 eV (46% of the mean size) in rev-vdW-DF2, 0.50 (55%) in r²SCAN+rVV10, 0.35 (39%) in optB88-vdW and 0.16 (18%) in RPBE. On average rev-vdW-DF2 put the 7 from the gas 0.56 eV (77%) too low, the 5 splittings on the surface 0.29 eV (31%) too low and the 3 recombinations 0.28 eV (22%) too high. In rev-vdW-DF2, 29 differences between them of over 0.2 eV (0.87 on average) were 58% off, and 86% had the right sign. So rev-vdW-DF2 missed our pass mark (0.2 eV and 25%, with differences under 50% off and 85% right in sign). RPBE met it. Trends between faces are barely tested. No measured case had a halogen, a precursor or a large ligand, or was on Mo or a silicide.", "In all 26 whole reactions that were checked against tabulated enthalpies (of metal halides, carbonyls and RuO₄), all four methods put the way from the gaseous precursor to the film too far uphill, by a mean 1.6 to 1.9 eV a molecule (47% to 57% of the mean size). Their spread doesn't show this error, and how it's shared among the steps is unknown.", "A random 162 steps were searched again on PET-MAD alone, about three times as hard and from another seed. In rev-vdW-DF2 its top was over 0.1 eV lower (about 14% of a typical barrier) in 24, and that much higher in 11. Only 10 of the lower ones were converged saddles that lead to the products, and those were at most 0.5 eV lower.", "As a test of the program alone, VASP made r²SCAN+rVV10 single points on the same structures for 1099 steps of smaller fragments without spin. Its barriers differed from our DFT code's by a mean 0.004 eV (0.6% of their mean size), and by at most 0.03."], "outcome": "The top is a saddle that was converged on DFT's forces, with a negative curvature along its mode. DFT relaxations from its two sides gave the structures before and after it. Those could stop at 0.05 eV/Å, so either may be a shelf and no true minimum.", "top_above_the_reactants_eV": {"rev-vdW-DF2": 0.43, "r²SCAN+rVV10": 0.45, "optB88-vdW": 0.48, "RPBE": 0.66, "range": "0.23 eV, 46% of their mean size (0.05 eV without RPBE)"}, "reaction_energy_eV": {"rev-vdW-DF2": 0.78, "r²SCAN+rVV10": 0.81, "optB88-vdW": 0.81, "RPBE": 0.77, "range": "0.04 eV, 5% of their mean size (0.03 eV without RPBE)", "signs": "agree"}, "rates": {"about": "By transition-state theory, at kT/h over the highest in free energy of the top and the two sides, with no tunnelling, diffusion or count of equivalent paths. Where two fragments meet, a constant is per site, and is to be multiplied by both coverages. The adsorbate's atoms vibrate harmonically on a rigid slab, with imaginary modes and those under 50 cm⁻¹ raised to that, which understates the entropy of what is loosely bound.", "°C": [200, 300, 400], "forward": {"rev-vdW-DF2_zero_point_change_to_the_top_eV": -0.01, "rev-vdW-DF2_prefactor_over_the_top_at_300_°C_per_s": "9.3e+11", "log10_rate_constant_per_s": {"rev-vdW-DF2": [4.6, 6.2, 7.3], "r²SCAN+rVV10": [4.3, 5.9, 7.0], "optB88-vdW": [4.3, 5.9, 7.0], "RPBE": [4.7, 6.2, 7.1], "range": [0.4, 0.3, 0.3], "range_without_RPBE": [0.3, 0.3, 0.3]}}, "backward": {"rev-vdW-DF2_zero_point_change_to_the_top_eV": -0.01, "rev-vdW-DF2_prefactor_over_the_top_at_300_°C_per_s": "1.1e+12", "log10_rate_constant_per_s": {"rev-vdW-DF2": [13.0, 13.1, 13.1], "r²SCAN+rVV10": [13.0, 13.1, 13.1], "optB88-vdW": [13.0, 13.1, 13.1], "RPBE": [13.0, 13.1, 13.0], "range": [0.0, 0.0, 0.1], "range_without_RPBE": [0.0, 0.0, 0.0]}}}, "in_rev-vdW-DF2": {"apart": {"ScI3*": "Sc to 3 Al; I to 1 Sc (×3)", "AlCl2*": "Al to 2 Al and 1 Sc; Cl to 1 Sc", "AlCl2I*": "Al to 2 Al and 1 Sc; Cl to 1 Sc; I to 1 Al and 1 Sc", "ScI2*": "Sc to 3 Al; I to 1 Sc (×2)"}, "along_the_path": {"before": {"eV_against_the_top_on_the_structures_mesh": -0.57, "parting_Sc1–I4_Å": 2.96, "forming_I4–Al5_Å": 4.63, "bonded": "Sc to 3 Al; I to 1 Sc (×3); Al to 3 Al and 1 Sc; Cl to 1 Sc"}, "top": {"eV_against_the_top_on_the_structures_mesh": 0.0, "parting_Sc1–I4_Å": 3.66, "forming_I4–Al5_Å": 2.76, "bonded": "Sc to 3 Al; I to 1 Al and 1 Sc; I to 1 Sc (×2); Al to 2 Al and 1 Sc; Cl to 1 Sc"}, "after": {"eV_against_the_top_on_the_structures_mesh": -0.2, "parting_Sc1–I4_Å": 5.13, "forming_I4–Al5_Å": 2.75, "bonded": "Sc to 3 Al; I to 1 Sc (×3); Al to 2 Al and 1 Sc"}}, "at_the_top": {"bonds_to_the_slab_Å": {"Sc1–Al(s)": [2.88, 2.88, 2.98], "I2–Sc(s)": [3.02], "I2–Al(s)": [3.08], "I3–Sc(s)": [3.02], "I4–Sc(s)": [2.99], "Al5–Al(s)": [2.69, 2.76], "Al5–Sc(s)": [3.13], "Cl6–Sc(s)": [3.0]}, "own_bonds_Å": {"Sc1–I2": 2.94, "Sc1–I3": 2.83, "Sc1–Al5": 3.23, "I4–Al5": 2.76, "Al5–Cl6": 2.26, "Sc1–Cl7": 2.57, "Al5–Cl7": 2.29}, "bader_charge_e": -0.82, "bader_charges_e": {"Sc1": 1.47, "I2": -0.61, "I3": -0.62, "I4": -0.68, "Al5": 1.23, "Cl6": -0.81, "Cl7": -0.8}, "work_function_eV": {"clean": 4.43, "with_it": 4.63}, "d_band_centre_of_the_bonded_atoms_when_clean_eV": 1.95, "largest_move_of_a_slab_atom_Å": 0.31, "wavenumbers_cm-1": "30i 24 32 40 46 49 61 70 72 79 83 98 121 146 152 162 202 221 236 354 363", "structure_Å": "Sc1 0.00 0.00 2.18; I2 1.50 2.50 2.51; I3 -2.56 0.91 2.95; I4 -0.26 -3.56 3.00; Al5 2.08 -2.47 2.05; Cl6 4.15 -3.20 2.61; Cl7 1.91 -0.87 3.67; Al(s) -0.17 1.48 -0.28; Al(s) 1.39 -0.96 -0.16; Al(s) -1.55 -1.02 -0.15; Sc(s) 2.72 1.57 -0.09; Al(s) 1.30 4.16 -0.08; Sc(s) -2.99 1.47 0.01; Sc(s) -0.09 -3.46 0.02; Al(s) 2.72 -3.63 -0.30; Sc(s) 5.57 -3.45 -0.02"}}, "notes": ["In rev-vdW-DF2, r²SCAN+rVV10, optB88-vdW, RPBE the top lies below the reactants or the products, so the barrier is only the rise to the higher of those."], "notes_on_the_results": {"doubts": ["The minimum just before the top, with the reactants side by side, lies 0.15 eV below them apart, so the barrier from there is that much higher."]}, "run_times": ["a search for a fragment's poses with the learned potential PET-MAD (68 atoms): 757 s on 16 vCPUs (AMD EPYC).", "a search for a step's saddles with the learned potential PET-MAD (71 atoms): 1,159 s on 16 vCPUs (AMD EPYC).", "rev-vdW-DF2 search for a saddle and its ends in our DFT code, with the learned potential PET-MAD choosing the steps, 2 runs (71 atoms): 292 to 441 s each on 16 vCPUs (AMD EPYC).", "rev-vdW-DF2 relaxation of a slab in our DFT code (64 atoms): 17 s on 16 vCPUs (AMD EPYC).", "rev-vdW-DF2 single point on a slab in our DFT code, with a search for lower electronic states, 3 runs (64 to 71 atoms): 14 to 232 s each on 16 vCPUs (AMD EPYC).", "r²SCAN+rVV10 single point on a slab in our DFT code, with a search for lower electronic states, 2 runs (64 to 71 atoms): 59 to 94 s each on 16 vCPUs (AMD EPYC).", "optB88-vdW single point on a slab in our DFT code, with a search for lower electronic states, 2 runs (64 to 71 atoms): 23 to 36 s each on 16 vCPUs (AMD EPYC).", "RPBE single point on a slab in our DFT code, with a search for lower electronic states, 2 runs (64 to 71 atoms): 12 to 28 s each on 16 vCPUs (AMD EPYC).", "searches for saddles and their ends with a learned potential, and not DFT (71 atoms): 27 s on one shared H100.", "rev-vdW-DF2 force constants of an adsorbate by finite differences in our DFT code, 2 runs (71 atoms): 248 to 313 s each on 16 vCPUs (AMD EPYC)."]}